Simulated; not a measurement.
{"formula": "BaAgNiF6", "space_group": "C2", "property": "surface energy and band edges", "of": {"face": "(0 2 1)", "terminations": ["F, with F at 0.11 Å and Ag at 0.62 Å beneath it as cut", "F, with F at 0.21 Å and Ni at 0.64 Å beneath it as cut"]}, "method": {"name": "r²SCAN+U (U = 2.4 eV on Ni) on a slab", "program": "dft"}, "notes": ["The cut breaks 4.8 Ba–F (2.56 to 2.65 Å), 2.4 Ag–F (2.12 Å) and 2.4 Ni–F (2.04 Å) bonds per nm², for the two new faces together.", "The slab's two sides differ, so its energy and stress are their means, and any pair of numbers is in the order of the terminations.", "With a U, the d or f electrons at a face may have several states, and no other was sought.", "The slab is bare and stoichiometric. A learned potential (PET-OMat) chose its cut.", "The remaining notes are on the crystal's structure and ground state.", "r²SCAN+U can choose the wrong magnetic order, or give one to a crystal that really has none."], "caution": "Some of these results are doubtful; see the notes after them.", "structure": {"cell": {"a": 5.734, "b": 9.434, "c": 5.534, "beta": 91.91}, "sites": [["Ag", "2a", 0, 0, 0], ["Ba", "2b", 0, 0.3292, 0.5], ["Ni", "2a", 0, 0.6629, 0], ["F", "4c", 0.1307, 0.8257, 0.2051], ["F", "4c", 0.1453, 0.5272, 0.2281], ["F", "4c", 0.1995, 0.1581, 0.1872]], "relaxed_in": "r²SCAN+U (U = 2.4 eV on Ni)", "starting_structure": "a calculated one from the Alexandria database", "slab": {"atoms": 90, "thickness_A": 17.9, "surface_cell": {"a": 5.73, "b": 14.54, "gamma": 88.5}}}, "values": {"mean_surface_energy_J_per_m2": null, "ionisation_energy_eV": null, "electron_affinity_eV": null}, "ground_state": {"method": "r²SCAN+U", "program": "dft", "energy_above_hull_meV_per_atom": 63, "magnetic_order": "antiferromagnetic", "kind_of_order_is_decided_in_this_method": false}, "notes_on_the_results": {"notes": ["As cut, the slab has an electric field inside, from a polar cut or from charge that passes between its sides, and it wasn't relaxed. Another termination of this face needn't have one. Such a field tilts a slab's levels, and makes its energy depend on its thickness. So its figures are unreliable, and none is given as a value.", "The remaining notes are on the crystal's structure and ground state.", "The magnetic order is undecided, since the lowest states are too close to rank with confidence.", "The crystal has moments on Ag, which has no U, and in our tests on such compounds the gap in r²SCAN+U was typically a third of HSE06's."], "on_the_method": {"known_error": "None applies, since it gives no value."}}, "run_times": {"this_property": ["The learned potential PET-OMat, first guess at the structure, which DFT may not use (18 atoms): 15 s on 4 vCPUs (AMD EPYC).", "The learned potential PET-OMat, screening and relaxations of candidate slabs, 7 runs: from 72 s (at most 96 atoms, 1 face) to 4.8 min (at most 96 atoms, 13 faces) on 16 vCPUs, summing to 16 min.", "r²SCAN+U single point, 27 runs (spin-polarised): from 35 s (18 atoms, 120 k-points) to 24 min (90 atoms, 40 k-points, cell with vacuum) on 16 vCPUs (AMD EPYC), summing to 2.5 h.", "r²SCAN+U relaxation in a fixed cell, 7 runs (spin-polarised, cell with vacuum): from 2.1 min (36 atoms, 16 k-points, 6 steps) to 14 min (108 atoms, 28 k-points, 5 steps) on 16 vCPUs (AMD EPYC), summing to 39 min.", "r²SCAN+U single point with band energies, 3 runs (spin-polarised): from 26 s (18 atoms, 64 k-points, bands at 1 k-point) to 16 min (108 atoms, 50 k-points, bands at 22 k-points, cell with vacuum) on 16 vCPUs (AMD EPYC), summing to 25 min.", "r²SCAN+U single point with band energies (18 atoms, 24 k-points, bands at 1 k-point, spin-polarised): 33 s on 4 vCPUs (AMD EPYC).", "HSE06 single point with band energies (18 atoms, 24 k-points, bands at 2 k-points, spin-polarised): 64 s on 16 vCPUs (AMD EPYC).", "HSE06 single point, 2 runs (spin-polarised, cell with vacuum): 5.1 min (36 atoms, 16 k-points) and 25 min (72 atoms, 8 k-points) on 16 vCPUs (AMD EPYC).", "Together these used 69 vCPU-hours.", "These runs were for 8 cuts of its faces together."]}}